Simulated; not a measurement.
{"formula": "Ba4PtCuZn2", "space_group": "Amm2", "property": "relaxed structure and formation energy", "method": {"name": "r²SCAN+rVV10", "program": "dft", "known_error": "On layered crystals in our tests, it missed measured formation enthalpies by 0.08 eV per atom and volumes by 1.9% on average. Its competing phases and elements may have used any of our builds. Put on one zero, their energies agreed within 0.13 meV per atom in nine of ten, but about one magnetic run in fifty ended in another state."}, "notes": ["A learned potential took the relaxation's first steps, and DFT finished it. No distortion of lower symmetry was looked for, except any that an order of spins or orbitals brings, so the crystal may be unstable against one.", "In our tests the cohesive energies of 22 transition metals missed by 0.4 eV per atom on average, and a compound carries its elements' errors in proportion.", "The states at the Fermi level are averaged over about 0.1 eV.", "A label such as Ba1 counts that element's sites, in the structure's order.", "The formation energy is relative to bcc Ba, fcc Pt, fcc Cu and hcp Zn.", "Our list of phases has no other structure of this formula, so none was compared."], "values": {"formation_energy_eV_per_atom": -0.341, "energy_above_hull_meV_per_atom": 18, "cohesive_energy_eV_per_atom": 3.16, "band_gap_eV": 0.0, "states_at_fermi_level_per_eV_per_atom": 0.77, "unenhanced_sommerfeld_coefficient_mJ_per_K2_per_mol_of_atoms": 1.82, "density_g_per_cm3": 5.33, "volume_Å3_per_atom": 36.54, "magnetic_order": "antiferromagnetic", "kind_of_order_is_decided_in_this_method": false, "net_moment_μB_per_formula_unit": 0.0, "dimensions_of_bonding": 2, "is_polar": true, "nearest_neighbours_Å": {"Cu–Zn": 2.58, "Pt–Zn": 2.59, "Ba–Pt": 3.3, "Ba–Cu": 3.35}, "neighbours": {"Ba1": "3 Pt (1 at 3.30 and 2 at 3.36 Å) and 3 Zn (1 at 3.33 and 2 at 3.34 Å)", "Ba2": "3 Cu (1 at 3.35 and 2 at 3.38 Å) and 3 Zn (1 at 3.35 and 2 at 3.37 Å)", "Pt": "3 Zn at 2.59 Å and 6 Ba (2 at 3.30 and 4 at 3.36 Å)", "Cu": "3 Zn (1 at 2.58 and 2 at 2.60 Å) and 6 Ba (2 at 3.35 and 4 at 3.38 Å)", "Zn1": "3 Pt at 2.59 Å and 6 Ba (2 at 3.33 and 4 at 3.34 Å)", "Zn2": "3 Cu (1 at 2.58 and 2 at 2.60 Å) and 6 Ba (2 at 3.35 and 4 at 3.37 Å)"}, "lowest_mixture_of_other_formulas": [{"formula": "Ba3Pt", "space_group": "R-3", "share_of_atoms": 0.5, "formation_energy_eV_per_atom": -0.534, "structure_is_from": "our own calculations"}, {"formula": "BaCu2Zn3", "space_group": "Cmcm", "share_of_atoms": 0.375, "formation_energy_eV_per_atom": -0.185, "structure_is_from": "Alexandria"}, {"formula": "Ba2Zn3", "space_group": "Immm", "share_of_atoms": 0.078, "formation_energy_eV_per_atom": -0.208, "structure_is_from": "Alexandria"}, {"formula": "Ba2Zn", "space_group": "I4/mmm", "share_of_atoms": 0.047, "formation_energy_eV_per_atom": -0.144, "structure_is_from": "the Materials Project"}], "energy_above_that_mixture_meV_per_atom": 18}, "structure": {"cell": {"a": 16.737, "b": 4.521, "c": 7.726}, "sites": [["Ba", "4c", 0.1256, 0, 0], ["Ba", "4c", 0.3718, 0, 0.3047], ["Pt", "2a", 0, 0, 0.6704], ["Cu", "2b", 0.5, 0, 0.6372], ["Zn", "2a", 0, 0, 0.3348], ["Zn", "2b", 0.5, 0, 0.9716]], "relaxed_in": "r²SCAN+rVV10", "before_relaxation": {"source": "a calculated one from the Open Quantum Materials Database", "space_group": "P-6m2", "cell": {"a": 4.552, "c": 16.859}, "sites": [["Ba", "2g", 0, 0, 0.3724], ["Ba", "2h", "1/3", "2/3", 0.1249], ["Pt", "1e", "2/3", "1/3", 0], ["Cu", "1f", "2/3", "1/3", 0.5], ["Zn", "1a", 0, 0, 0], ["Zn", "1d", "1/3", "2/3", 0.5]]}}, "notes_on_the_results": {"notes": ["The hull is built from a list of measured and predicted phases of these elements, in the same method. Most of those were relaxed by a learned potential and then loosely by DFT, which in a few left the potential's cell as it was. Unlike the crystal, the competing phases and elements weren't searched for opposed orders of spins that no one atom holds, which could lower some of them.", "The crystal's relaxation began in space group P-6m2 with 8 atoms in the primitive cell, and didn't keep that symmetry.", "The strongest bonds, judged by their lengths, form layers, and the shortest contact between those is Ba–Ba at 4.75 Å.", "The magnetic order is undecided, since the lowest states are too close to rank with confidence. Each spin is spread over several atoms or lies between them. The spin density's absolute value adds up to 1.21 μB per formula unit, and the moments within atomic spheres, without their signs, to 0.08. The state that counts as parallel spins has a net moment of 0.35 μB per formula unit, though part of that state's own spin density is opposed, so that its absolute value adds up to 1.06. DFT often gives a metal weak moments that the real one lacks, so this one's may not be real.", "Its bands and formation energy have no values with spin–orbit coupling, since the run with it ended with other moments than the run without, which may or may not be the coupling's doing. Those runs have no gap, with the coupling or without it."]}, "run_times": {"relaxation_and_ground_state": ["The learned potential PET-MAD, first guess at the structure, which DFT may not use (8 atoms): 10 s on 4 vCPUs (AMD EPYC).", "r²SCAN+rVV10 single point, 13 runs: from 15 s (8 atoms, 192 k-points, light settings) to 3.9 min (16 atoms, 36 k-points, spin-polarised, light settings) on 4 vCPUs, summing to 19 min.", "r²SCAN+rVV10 single point, 6 runs (spin-polarised): from 15 s (8 atoms, 192 k-points, light settings) to 13 min (16 atoms, 288 k-points) on 16 vCPUs, summing to 25 min.", "r²SCAN+rVV10 relaxation, 7 runs: from 15 s (8 atoms, 363 k-points, 5 steps) to 9.7 min (16 atoms, 288 k-points, spin-polarised, 6 steps) on 16 vCPUs, summing to 13 min.", "r²SCAN+rVV10 single point, 3 runs (16 atoms, spin-polarised): from 4.4 min (36 k-points, light settings) to 2.3 h (216 k-points) on 4 vCPUs (Intel Xeon), summing to 3.5 h.", "r²SCAN+rVV10 single point with band energies (16 atoms, 288 k-points, bands at 108 k-points, spin-polarised): 7.3 min on 16 vCPUs (Intel Xeon).", "r²SCAN+rVV10 single point with density of states (16 atoms, 48 k-points, 384-point k-mesh for the density of states, spin-polarised): 2.3 min on 16 vCPUs (Intel Xeon).", "r²SCAN+rVV10+SOC single point with density of states (16 atoms, 48 k-points, 384-point k-mesh for the density of states): 28 min on 16 vCPUs (Intel Xeon).", "Together these used 35 vCPU-hours."]}}